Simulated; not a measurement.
{"formula": "YTiO3", "space_group": "Pnma", "property": "relaxed structure and ground state", "method": {"name": "r²SCANh", "program": "dft", "in_general": "The crystal is relaxed with density functional theory in a plane-wave PAW code, using r²SCANh, a hybrid of r²SCAN with a tenth of exact exchange, with spin. DFT starts from a learned potential's guess (PET-MAD or PET-OMat) where that lies near the starting structure, and from the starting structure too where the guess goes far. A few collinear magnetic orders are tried wherever a moment survives, and the relaxation keeps the starting symmetry unless such an order lowers it. All this is at 0 K, for perfectly ordered crystals, without zero-point energy, spin–orbit coupling, a Hubbard U or long-range dispersion forces. Here r²SCAN relaxes each crystal first and searches its magnetic orders. r²SCANh then relaxes it again on a coarser k-mesh, and its energy is corrected to the usual mesh by the change that r²SCAN shows between the two. That leaves an error of about 2 meV per atom in an insulator, and up to 20 in a metal. Where both functionals give a crystal no moments and a gap of over 0.15 eV, and r²SCAN shows that the coarser mesh displaces its structure, that is corrected in the same way."}, "values": {"volume_Å3_per_atom": 11.48, "density_g_per_cm3": 5.34, "band_gap_eV": 1.4, "least_direct_gap_eV": 1.48, "magnetic_order": "ferromagnetic", "net_spin_moment_μB_per_formula_unit": 1.0, "largest_atomic_spin_moment_μB": 0.67}, "structure": {"cell": {"a": 5.707, "b": 7.579, "c": 5.31}, "sites": [["Y", "4c", 0.0754, 0.25, 0.4763], ["Ti", "4a", 0, 0, 0], ["O", "4c", 0.4569, 0.25, 0.6232], ["O", "8d", 0.1903, 0.5577, 0.6906]], "relaxed_in": "r²SCANh", "starting_structure": "a measured one from the Crystallography Open Database", "before_relaxation": {"space_group": "Pnma", "cell": {"a": 5.689, "b": 7.609, "c": 5.335}, "sites": [["Y", "4c", 0.0734, 0.25, 0.4789], ["Ti", "4a", 0, 0, 0], ["O", "4c", 0.4575, 0.25, 0.6209], ["O", "8d", 0.1906, 0.5582, 0.6903]]}}, "measured": ["Measured at 293 K: a = 5.689 Å, b = 7.609 Å and c = 5.335 Å (Hester et al., Acta Crystallographica B, 1997; COD 2101923). The relaxed volume is 0.6% smaller. In the measured cell, the relaxed fractional coordinates put every atom within 0.02 Å of its measured place."], "notes_on_the_results": {"notes": ["Relaxed YTiO₃: space group Pnma, 20 atoms in the primitive cell, 11.48 Å³ per atom, 5.34 g/cm³", "Neighbours: Y has 8 O at 2.23 to 2.68 Å [1 more O at 3.25 Å]. Ti has 6 O (4 at 2.02 and 2 at 2.08 Å) [TiO₆ octahedron, angles 86 to 94°]. O1 has 2 Ti at 2.02 Å (140° apart) and 2 Y at 2.23 and 2.31 Å. O2 has 2 Ti at 2.02 and 2.08 Å and 3 Y (1 at 2.28, 1 at 2.49 and 1 at 2.68 Å). The shortest Y–Ti distance is 3.08 Å, Y–Y 3.73 Å and Ti–Ti 3.79 Å.", "Formation energy: −3.592 eV per atom, from hcp Y (space group P6_3/mmc, ferromagnetic in the lowest state that our search found in r²SCANh, unlike the real metal; the moments lower it by about 75 meV per atom), hcp Ti (space group P6_3/mmc) and O₂ molecules.", "Magnetism: ferromagnetic, with a net moment of 1.00 μB per formula unit (μ₀M = 0.203 T). The pairs that O bridges at over 140° are Ti–O–Ti at 3.90 Å (144°). The moments within atomic spheres, whose radii are about 0.4 of each atom's shortest bond and so grow with it, are Ti 0.67 μB. r²SCAN searched the magnetic orders from 18 collinear starts, and its best with opposed spins was then relaxed in r²SCANh too. In r²SCANh that lies 4.8 meV per Ti above parallel spins. In r²SCAN itself, the best order with opposed spins lies 10.2 meV per Ti above parallel spins. The parallel state has little or no gap there.", "r²SCAN had relaxed the crystal to 11.50 Å³ per atom.", "Band gap (r²SCANh): 1.40 eV, indirect, from a point near k = (0.33, 0.33, 0) to Γ. Both edges belong to the majority spin. The least direct gap within one spin is 1.48 eV, at Γ. On this structure r²SCAN's gap is 0.15 eV, from a point near k = (0.42, 0.39, 0) to Γ, and its least direct gap within one spin is 0.30 eV. Here k is in the reciprocal axes of the conventional cell."]}, "run_times": {"this_calculation": ["r²SCAN single point, 7 runs (20 atoms): from 7 s (72 k-points, light settings) to 30 s (36 k-points, spin-polarised) on 4 vCPUs, summing to 2.2 min.", "r²SCAN single point, 23 runs (spin-polarised): from 7 s (20 atoms, 72 k-points, light settings) to 40 s (40 atoms, 100 k-points) on 16 vCPUs, summing to 8.4 min.", "r²SCAN relaxation, 2 runs (20 atoms, spin-polarised): 2.4 min (200 k-points, 4 steps) and 2.5 min (180 k-points, 7 steps) on 16 vCPUs (Intel Xeon).", "r²SCAN+U single point, 20 runs: from 5 s (20 atoms, 24 k-points, light settings) to 36 s (40 atoms, 18 k-points, spin-polarised, light settings) on 4 vCPUs (AMD EPYC), summing to 6.7 min.", "r²SCAN+U single point, 7 runs (spin-polarised): from 15 s (40 atoms, 16 k-points, light settings) to 73 s (40 atoms, 100 k-points) on 16 vCPUs, summing to 3.8 min.", "r²SCAN+U search for the lowest filling of the orbitals, 2 runs (20 atoms, 18 k-points, spin-polarised, light settings): 7 to 88 s each on 4 vCPUs (AMD EPYC).", "r²SCANh single point, 5 runs (20 atoms, spin-polarised): from 98 s (36 k-points) to 6.2 min (32 k-points) on 16 vCPUs, summing to 18 min.", "PBEsol+U single point, 4 runs (20 atoms, 18 k-points, spin-polarised): 6 to 9 s each on 4 vCPUs (AMD EPYC), summing to 29 s.", "PBEsol+U search for the lowest filling of the orbitals, 2 runs (20 atoms, 18 k-points, spin-polarised, light settings): 42 to 74 s each on 4 vCPUs (AMD EPYC).", "r²SCANh relaxation, 2 runs (20 atoms, 32 k-points, spin-polarised): 8.1 min (6 steps) and 14 min (5 steps) on 16 vCPUs (AMD EPYC).", "r²SCAN single point with band energies, 2 runs (20 atoms, 180 k-points, spin-polarised): 26 s (bands at 30 k-points) and 44 s (bands at 117 k-points) on 16 vCPUs (Intel Xeon).", "r²SCANh single point with band energies (20 atoms, 36 k-points, bands at 4 k-points, spin-polarised): 2.9 min on 16 vCPUs (Intel Xeon).", "Together these used 17 vCPU-hours."]}}